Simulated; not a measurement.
{"formula": "RhPdPtCu", "space_group": "P4mm", "property": "Bader charges", "method": {"name": "r²SCAN, with Bader's analysis of the density", "program": "our DFT code", "known_error": "In our tests on over 100 crystals, our DFT code's and VASP's mean charges of an element differed by 0.01 e in the median, and by about 0.3 e at most, in perchlorates, where our DFT code's match a calculation with all the electrons."}, "notes": ["A Bader charge is not an oxidation state: in a salt it's usually smaller, and in an alloy it also counts how the atoms share the space.", "Our own script averages the atoms' charges, and gives any maximum of the density on a bond between two like atoms of a non-metal or metalloid to those atoms.", "Electrons between the atoms, as in an electride, count as an atom's unless the density has a maximum there.", "The values leave out spin–orbit coupling.", "The remaining notes are on the crystal's structure and ground state.", "The magnetic orders were compared without spin–orbit coupling, which is strong on Rh, and can change which is lowest.", "r²SCAN can give a metal moments that are too large, or that the real one lacks, and can choose the wrong order."], "structure": {"cell": {"a": 2.742, "c": 7.445}, "sites": [["Rh", "1a", 0, 0, 0], ["Pd", "1b", 0.5, 0.5, 0.2608], ["Pt", "1b", 0.5, 0.5, 0.7402], ["Cu", "1a", 0, 0, 0.4996]], "relaxed_in": "r²SCAN", "starting_structure": "a calculated one from the Alexandria database"}, "values": {"mean_charges_e": {"Rh": 0.17, "Pd": -0.16, "Pt": -0.31, "Cu": 0.31}, "mean_basin_volumes_Å3": {"Rh": 14.0, "Pd": 15.0, "Pt": 16.3, "Cu": 10.6}}, "ground_state": {"method": "r²SCAN", "program": "our DFT code", "energy_above_hull_meV_per_atom": 45, "magnetic_order": "ferromagnetic"}, "run_times": {"this_property": ["Our DFT code, r²SCAN single point with Bader charges (4 atoms, 4,624 k-points, spin-polarised): 2.4 min on 4 vCPUs (Intel Xeon)."]}}